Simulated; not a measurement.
{"formula": "C2H4N2O2", "space_group": "P2_1/c", "property": "electric field gradients and quadrupole couplings", "method": {"name": "r²SCAN+rVV10", "program": "dft", "known_error": "In our tests on 74 crystals, 83 quadrupole couplings of various elements lay typically 10% from the measured ones, and within 25% four times in five, though small ones can be far off."}, "notes": ["The gradients are for atoms at rest. Vzz is the tensor's principal value of largest size. A coupling is the size of eQVzz/h, for the isotope's tabulated quadrupole moment Q (Stone, IAEA, INDC(NDS)-0833, 2021). A site's number counts its element's sites in the structure's order.", "Our tests had no ²H, and no ¹⁴N in a molecule. Where water or a CH₃, NH₃ or NH₄ group turns, a measured coupling is an average, and can be far smaller.", "The remaining notes are on the crystal's structure and ground state.", "In a crystal of molecules, the gap in r²SCAN+rVV10 was typically 35 to 45% narrower than by G₀W₀ in our tests."], "caution": "Some of these results are doubtful; see the notes after them.", "structure": {"cell": {"a": 5.34, "b": 10.108, "c": 6.508, "beta": 96.14}, "sites": [["C", "4e", 0.1264, 0.1691, 0.1021], ["C", "4e", 0.3215, 0.0906, 0.1897], ["H", "4e", -0.038, 0.1179, 0.0289], ["H", "4e", 0.0425, 0.657, 0.9805], ["H", "4e", 0.2574, 0.1447, 0.6582], ["H", "4e", 0.3125, -0.0158, 0.189], ["O", "4e", 0.2914, 0.5618, 0.1391], ["O", "4e", 0.4268, 0.7363, 0.6945], ["N", "4e", 0.1115, 0.2016, 0.5974], ["N", "4e", 0.4602, 0.6414, 0.2122]], "relaxed_in": "r²SCAN+rVV10", "starting_structure": "a measured one from the Crystallography Open Database"}, "values": {"sites": {"C1": {"Vzz_1e21_V_per_m2": 3.9, "asymmetry": 0.53}, "C2": {"Vzz_1e21_V_per_m2": 2.85, "asymmetry": 0.07}, "H1": {"Vzz_1e21_V_per_m2": 2.81, "asymmetry": 0.07, "isotope": "2H", "quadrupole_coupling_size_MHz": 0.194, "highest_NQR_line_MHz": 0.149}, "H2": {"Vzz_1e21_V_per_m2": 2.93, "asymmetry": 0.16, "isotope": "2H", "quadrupole_coupling_size_MHz": 0.203, "highest_NQR_line_MHz": 0.16}, "H3": {"Vzz_1e21_V_per_m2": 3.35, "asymmetry": 0.09, "isotope": "2H", "quadrupole_coupling_size_MHz": 0.231, "highest_NQR_line_MHz": 0.179}, "H4": {"Vzz_1e21_V_per_m2": 2.9, "asymmetry": 0.16, "isotope": "2H", "quadrupole_coupling_size_MHz": 0.201, "highest_NQR_line_MHz": 0.159}, "O1": {"Vzz_1e21_V_per_m2": 21.0, "asymmetry": 0.78, "isotope": "17O", "quadrupole_coupling_size_MHz": 13.0, "highest_NQR_line_MHz": 3.57}, "O2": {"Vzz_1e21_V_per_m2": 20.8, "asymmetry": 0.93, "isotope": "17O", "quadrupole_coupling_size_MHz": 12.9, "highest_NQR_line_MHz": 3.45}, "N1": {"Vzz_1e21_V_per_m2": -3.75, "asymmetry": 0.72, "Vzz_axis": "at 88° to the line to its nearest atom, an H", "isotope": "14N", "quadrupole_coupling_size_MHz": 1.86, "highest_NQR_line_MHz": 1.73}, "N2": {"Vzz_1e21_V_per_m2": 2.42, "asymmetry": 0.85, "Vzz_axis": "at 30° to its shortest bond (to O)", "isotope": "14N", "quadrupole_coupling_size_MHz": 1.2, "highest_NQR_line_MHz": 1.15}}}, "ground_state": {"method": "r²SCAN+rVV10", "program": "dft", "energy_above_hull_meV_per_atom": 459, "magnetic_order": "none"}, "notes_on_the_results": {"notes": ["By Löwdin's projections, N1's p orbital along the axis of Vzz holds 1.52 electrons, and the two across it 1.31 each on average; N2's p orbital along the axis of Vzz holds 0.96 electrons, and the two across it 1.16 each on average. These counts move charge from anions to cations, so they compare only between sites with like neighbours, and to about 0.03 electron. In our tests such counts followed large changes of a gradient, but not always those of about 10%.", "Where the asymmetry is near 1, Vzz's sign and axis say little.", "The remaining notes are on the crystal's structure and ground state.", "Its volume ends 10% smaller than in the measured structure from which it began. The calculation leaves out thermal and zero-point expansion.", "Another structure of this formula, a measured one (COD 2311095) in space group P2_1/c too, made of separate C₂H₄O₂N₂ molecules whose atoms are bonded differently, lies 227 meV per atom below the crystal."]}, "run_times": {"this_property": ["r²SCAN+rVV10 single point with electric field gradients (40 atoms, 120 k-points): 17 s on 16 vCPUs (Intel Xeon).", "r²SCAN+rVV10 single point (40 atoms, 120 k-points): 44 s on 16 vCPUs (Intel Xeon).", "Together these used 16 vCPU-minutes."]}}